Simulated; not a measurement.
{"formula": "YMg2Ni9", "space_group": "R-3m", "property": "orbital make-up of the electronic states", "method": {"name": "r²SCAN, with Löwdin's projections of the states", "program": "our DFT code", "known_error": "In our tests on 61 crystals, our DFT code and VASP agreed within 0.05 eV on a centre and 1 point on a share nine times in ten, but another choice of orbitals often changes a share by 10 to 60% of itself, and typically moves a centre by 0.1 eV, or by 0.3 for an early metal's d and 0.7 for a metal's p."}, "notes": ["Our DFT code projects the states on free atoms' orbitals, made orthogonal by Löwdin's method, and our own script averages over energy, so counts and shares are approximate.", "A shell's centre is the mean energy of the middle 80% of its filled states, over all its element's atoms, and its marks are the means around their 10% and 90% points. Its count includes its share of the bonds, so a formally empty shell has one too.", "Energies are from the Fermi level, and states are counted down to −12 eV, or −17 for Y 4d. A shell may have gaps between its marks, so its centre is a mean and needn't be a level. Weight in a distant band can pull a mark far out, and the centre too.", "Densities of states are of both spins, and are converged to about 5%, except beside narrow peaks and in dips. Those at the Fermi level are averaged over about 0.1 eV, so beside a steep edge they take in its tail.", "The rest of the states lies in shells that aren't named, such as most elements' outer s, or in no orbital, as between the atoms. Most metals' empty p shells aren't projected on, so their neighbours' counts and shares take in part of that weight.", "The d shell of Y is wide enough to take in part of the neighbours' states, so its weight in the filled states and at the Fermi level can be too high."], "caution": "The crystal's structure or ground state is in some doubt; see the notes after the results.", "values": {"filled_shells": {"Y 4d": {"electrons_per_atom": 2.4, "centre_eV": -2.91, "lower_mark_eV": -5.1, "upper_mark_eV": -0.8}, "Ni 3d": {"electrons_per_atom": 8.9, "centre_eV": -1.96, "lower_mark_eV": -3.6, "upper_mark_eV": -0.6}}, "states_at_the_fermi_level_per_eV_per_atom": 0.66, "mean_states_per_eV_per_atom_in_ranges_from_the_fermi_level": {"−1.5 to 0 eV": 1.85, "−0.3 to 0 eV": 0.91, "0 to 0.3 eV": 0.69, "0 to 1.5 eV": 0.54}, "shares_at_the_fermi_level_percent": {"Ni 3d": 79, "Y 4d": 3, "the rest": 17}, "states_at_the_fermi_level_per_eV_per_atom_of_its_element": {"Y 4d": 0.27, "Ni 3d": 0.7}}, "structure": {"cell": {"a": 4.809, "c": 23.393}, "sites": [["Y", "3a", 0, 0, 0], ["Mg", "6c", 0, 0, 0.144], ["Ni", "3b", 0, 0, 0.5], ["Ni", "6c", 0, 0, 0.3337], ["Ni", "18h", 0.1654, 0.8346, 0.2492]], "relaxed_in": "r²SCAN", "starting_structure": "a calculated one from the Materials Cloud three-dimensional crystals database, as copied in the data set Massive Atomic Diversity"}, "ground_state": {"method": "r²SCAN", "program": "our DFT code", "energy_above_hull_meV_per_atom": 0, "magnetic_order": "ferromagnetic"}, "notes_on_the_results": {"notes": ["Within 1.5 eV of the Fermi level the density of states, per eV and atom and averaged over about 0.1 eV, is highest (2.60) at −0.90 eV. Within 1.5 eV of the Fermi level it is lowest (0.40) at +1.05 eV.", "The remaining notes are on the crystal's structure and ground state.", "DFT often gives a metal weak moments that the real one lacks, so this one's may not be real."]}, "run_times": {"this_property": ["Our DFT code, r²SCAN single point with density of states (12 atoms, 9×9×9 k-mesh, 16×16×16 k-mesh for the density of states, spin-polarised): 67 s on 16 vCPUs (AMD EPYC)."]}}